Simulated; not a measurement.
{"formula": "LiFe3O4", "space_group": "P-1", "property": "Mössbauer parameters", "of": {"nucleus": "57Fe"}, "method": {"name": "r²SCAN", "program": "dft", "known_error": ""}, "notes": ["The parameters are for atoms at rest. Velocities are for the γ ray of 14.41 keV. They are calculated without the U, on the structure and in the magnetic order that r²SCAN+U gave. The splitting has the sign of eQVzz, for the excited level's tabulated quadrupole moment Q of +160 mb (Stone, IAEA, INDC(NDS)-0833, 2021). A site's number counts its element's sites in the structure's order.", "The isomer shift is against α-iron, at room temperature, from the density at the nucleus by a straight line that is fitted to the measured shifts of 37 sites. It puts iron(III) oxides about 0.1 mm/s too high, and high-spin iron(II) salts as much too low. A negative field opposes the moment. The field isn't given as a value for a crystal with a gap, or with O, S, F, Cl or Br, since in high-spin iron(III) salts the functional gives only about 55% of the measured one, and in high-spin iron(II) salts the orbital and dipolar parts, which are left out, can cancel most of it.", "The gradients are those of the magnetic state, whose order, uneven filling of the orbitals or slight distortion can give a site a gradient or an asymmetry that the structure's symmetry forbids.", "The remaining notes are on the crystal's structure and ground state.", "In our tests on oxides, the gap in r²SCAN with a U missed measured ones by 0.5 eV on average, and was about as often too wide as too narrow.", "r²SCAN+U can choose the wrong magnetic order, or give one to a crystal that really has none.", "With a U, an order of the d orbitals can distort a crystal far more than it really does."], "caution": "The crystal's structure or ground state is in some doubt; see the notes after the results.", "structure": {"cell": {"a": 3.033, "b": 5.122, "c": 5.125, "alpha": 107.19, "beta": 90.17, "gamma": 90.27}, "sites": [["Li", "1a", 0, 0, 0], ["Fe", "1e", 0.5, 0.5, 0], ["Fe", "1f", 0.5, 0, 0.5], ["Fe", "1g", 0, 0.5, 0.5], ["O", "2i", 0.0001, 0.262, 0.7768], ["O", "2i", 0.48, 0.7437, 0.7419]], "relaxed_in": "r²SCAN+U (U = 2.5 eV on Fe)", "starting_structure": "a calculated one from the Materials Project"}, "values": {"sites": {"Fe1": {"isomer_shift_mm_per_s": 0.71, "quadrupole_splitting_mm_per_s": -0.7, "Vzz_1e21_V_per_m2": -3.83, "asymmetry": 0.78, "Vzz_axis": "at 76° to its shortest bond (to O)", "contact_hyperfine_field_T": null, "spin_moment_in_atomic_sphere_μB": 3.69}, "Fe2": {"isomer_shift_mm_per_s": 0.97, "quadrupole_splitting_mm_per_s": 1.6, "Vzz_1e21_V_per_m2": 9.49, "asymmetry": 0.31, "Vzz_axis": "at 13° to its shortest bond (to O)", "contact_hyperfine_field_T": null, "spin_moment_in_atomic_sphere_μB": 3.44}, "Fe3": {"isomer_shift_mm_per_s": 0.84, "quadrupole_splitting_mm_per_s": 1.71, "Vzz_1e21_V_per_m2": 9.96, "asymmetry": 0.43, "Vzz_axis": "towards a neighbouring O", "contact_hyperfine_field_T": null, "spin_moment_in_atomic_sphere_μB": 3.55}}, "mean_isomer_shift_mm_per_s": 0.84}, "ground_state": {"method": "r²SCAN+U", "program": "dft", "energy_above_hull_meV_per_atom": 27, "magnetic_order": "antiferromagnetic"}, "notes_on_the_results": {"notes": ["At Fe1 the calculation gives a contact hyperfine field of −31.0 T.", "At Fe2 the calculation gives a contact hyperfine field of −30.3 T.", "At Fe3 the calculation gives a contact hyperfine field of −25.2 T.", "By Löwdin's projections, Fe1's d orbitals hold 6.06 electrons, and dxy + dx²−y² − (dxz + dyz)/2 − dz² is −0.15, with z along the axis of Vzz; Fe2's d orbitals hold 6.26 electrons, and dxy + dx²−y² − (dxz + dyz)/2 − dz² is +0.67, with z along the axis of Vzz; Fe3's d orbitals hold 6.19 electrons, and dxy + dx²−y² − (dxz + dyz)/2 − dz² is +0.58, with z along the axis of Vzz. These counts move charge from anions to cations, so they compare only between sites with like neighbours, and to about 0.03 electron. A positive imbalance makes Vzz more positive, but uneven p orbitals, which aren't counted, often outweigh it.", "The remaining notes are on the crystal's structure and ground state.", "The crystal's relaxation began in space group P2/m with 8 atoms in the primitive cell, and didn't keep that symmetry.", "The lowest calculated mixture of competing phases rests on the fitted energy of Fe, with which that metal's compounds are usually off by 0.1 eV for each of its atoms, and seldom by over 0.3. Alloys and other metal-rich compounds of Fe are left out in r²SCAN+U, and one of them might lower the mixture.", "In rougher runs, whose k-points may differ, another magnetic order lies only 1.5 meV per Fe above the one that is given, and has a gap in r²SCAN+U that is about 0.4 eV narrower.", "The electrons with a U may settle in several states, and this is the lowest that a search found in this cell."]}, "run_times": {"this_property": ["r²SCAN single point, 3 runs (16 atoms, spin-polarised): from 26 s (4×4×4 k-mesh) to 4.5 min (294 k-points) on 16 vCPUs (AMD EPYC), summing to 6.0 min.", "r²SCAN single point with electric field gradients (16 atoms, 294 k-points, spin-polarised): 4.8 min on 16 vCPUs (AMD EPYC).", "Together these used 2.9 vCPU-hours."]}}